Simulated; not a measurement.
{"property": "hyperfine couplings of a paramagnetic defect, as ESR and ENDOR would see them", "host": "monoclinic HfO₂", "formula": "HfO2", "defect": "S on a site of O next to Sc on a site of Hf", "symbol": "S_O–Sc_Hf", "charge": 0, "spin_S": "1/2", "lies_on": "site 2 of O's 2 kinds (3 Hf at a mean 2.08 Å in the crystal)", "method": "Every coupling is calculated by DFT, and not measured, in the plane-wave PAW program VASP 6.6.1 (a patched build), with the tensors as in Szász, Hornos, Marsman and Gali (Phys. Rev. B 88, 075202). Each is under its method's name: the screened hybrid HSE06; DD-PBE0, an unscreened hybrid with a share of 1/ε∞ = 0.22 of exact exchange (with ε∞ from r²SCAN in our DFT code); the meta-GGA r²SCAN; or the GGA PBEsol. With less exact exchange a trapped carrier tends to spread further. The cell has 144 sites, on r²SCAN's lattice from our DFT code, with the Γ point alone, a cutoff of 400 eV and the PAW files Hf_sv, O, S_GW and Sc_sv. The starting structure and the spin came from an earlier search over sites, shapes and spins, in r²SCAN and HSE06 in our DFT code. HSE06 relaxed it at that spin, aiming at forces under 0.05 eV/Å. Each method was then made self-consistent at that one structure and spin, from HSE06's orbitals. The contact term includes VASP's perturbative term for the core's polarisation at O and Sc, which VASP finds with a GGA's potential in every method. It leaves out the frozen core's polarisation at Hf and S. No quadrupole coupling is given for Hf, as the field gradient there depends too much on the PAW file or on spin–orbit coupling. The calculation is scalar-relativistic, with no spin–orbit coupling, and so has no g shift and no orbital term. It has no vibrations either. Nuclear spins, moments and abundances are from EasySpin's table, after Stone (IAEA INDC(NDS)-0658 and 0650).", "lab_check": "For nuclei other than transition-metal guests' own, the method passed its check against 73 measured couplings of 45 centres: HSE06's median error in a coupling's size was 7%, with 65 within 30%. DD-PBE0's was 7%, r²SCAN's 10% and PBEsol's 19%. HSE06's median error in 16 measured quadrupole couplings' sizes was 8%, and 58 of 71 centres had the point group of their source's model. Signs weren't checked, and many of the measured values were read from abstracts or from others' tables. Another 8 measured centres have no finished calculation.", "known_error": "In tests in HSE06 on a few centres, the largest coupling of the atom with the most spin changed by up to 7% in a cell twice as large (5 centres, in SiC, AlN, Si₃N₄ and HfO₂), by up to 3% with a higher cutoff and finer grids (9 centres), and by under 1% when relaxed further (10). In the first two of those tests, weaker couplings changed by up to 11% and 6%. All of those were at the Γ point. For five more centres in smaller cells of InGaZnO₄, In₂O₃ and ZnO, three of them at a mean-value point, the higher cutoff and finer grids changed none by over 4%. In narrower gaps the spin reaches further, and the errors are larger: for Se⁺ in Si, in PBEsol, 512 sites on a mesh changed the nearest Si's coupling by about 20%, and a weaker one by over a factor of two. Each PAW file was tested on a few small radicals or free ions, against all-electron X2C in PySCF in the same functional, with the coupling's operator by our own code. Each isotope below has VASP's error in a for the worst test with s-like spin, and for the worst with pure p or d spin, whose a comes from polarisation alone, where there was such a test. Those errors are percentages of the all-electron HSE06 value, and a positive one lies on the side away from zero. With p or d spin, much of r²SCAN's and PBEsol's difference from HSE06 in a is this error in the core's treatment, so b and the atoms' spins compare the functionals more fairly. The field gradients weren't tested in that way. Quadrupole couplings of B, Zn, Ga, Ge and In may be somewhat off. Searching 61 defects again, with three times the random moves, found a lower state at 7 of their 183 stable charges (4%).", "definitions": "Couplings are for H = S·A·I, with the state's whole spin S, and include the sign of the isotope's magnetic moment. The isotropic part a is the contact term. The axial part b is half of the dipolar principal value of largest size, so an axial tensor has a + 2b along its axis and a − b across it. At g = 2, 28.0 MHz splits a line by 1 mT. Vzz is the electric field gradient's principal value of largest size, and η is |Vxx − Vyy|/|Vzz|. In the methods other than HSE06, b and Vzz are from the principal values whose axes lie nearest to HSE06's. An atom's spin is the net spin, in electrons, of all the space that is nearer to it than to any other atom, so a vacancy's is shared among its neighbours. The parts by angular momentum are those within its PAW sphere, which misses much of a diffuse orbital and can take in some of a neighbour's. Places are in Å from the defect's middle. They and the axes are in the Cartesian frame of the primitive cell below. A small v is a vacancy.", "notes": ["In the search this charge was never the lowest, at any Fermi level in the gap, so it would be seen only out of equilibrium, as after light or irradiation.", "A list of an atom's neighbours stops at twelve, so more can lie within its range of lengths."], "structure_in_HSE06": {"in_words": "One Sc lies 0.33 Å from a 7-fold site of Hf, with 6 O at 2.06 to 2.39 Å and 1 S at 2.41 Å. One S lies 0.96 Å from a 3-fold site of O, with 8 O at 2.35 to 2.99 Å, 1 Sc at 2.41 Å and 3 Hf at 2.44 to 2.85 Å. Those two atoms are 2.41 Å apart.", "atoms_as_element_x_y_z_spin": ["Sc -0.53 -1.08 -0.03 0.02", "S 0.53 1.08 0.03 0.54", "O -1.09 -2.36 -1.53 0.00", "O -1.54 -2.45 1.14 0.00", "O 1.37 -1.89 0.17 0.00", "O 0.31 -0.30 1.91 0.28", "O -2.06 0.28 0.93 0.00", "O -1.47 0.23 -1.78 0.01", "Hf 2.77 1.88 -0.51 0.00", "O 1.53 3.51 0.09 0.02", "Hf -0.80 1.35 2.46 -0.01", "O -0.99 2.91 -1.52 0.05", "Hf 0.01 1.39 -2.76 0.03", "O -1.49 2.86 1.10 0.00", "O 3.24 0.33 0.88 0.01", "O 1.80 2.37 -2.36 0.03"]}, "spin_on_all_atoms_by_element": {"HSE06": {"Hf": 0.02, "O": 0.43, "S": 0.54, "Sc": 0.02}, "DD-PBE0": {"Hf": 0.02, "O": 0.43, "S": 0.54, "Sc": 0.02}, "r²SCAN": {"Hf": 0.02, "O": 0.44, "S": 0.52, "Sc": 0.02}, "PBEsol": {"Hf": 0.03, "O": 0.46, "S": 0.49, "Sc": 0.02}}, "isotopes": {"³³S": {"I": "3/2", "γ/2π_MHz/T": 3.272, "Q_barn": -0.0678, "natural_abundance_percent": 0.76, "tests_on_radicals": {"with s-like spin": {"all_electron_a_in_HSE06_MHz": 230, "VASP's_error_percent": {"HSE06": 1, "r²SCAN": -3, "PBEsol": 3}}, "with pure p spin": {"all_electron_a_in_HSE06_MHz": 34.3, "VASP's_error_percent": {"HSE06": -1, "r²SCAN": -18, "PBEsol": 18}}, "VASP's_error_in_b_in_HSE06_percent": 0}}, "⁴⁵Sc": {"I": "7/2", "γ/2π_MHz/T": 10.359, "Q_barn": -0.22, "natural_abundance_percent": 100.0, "tests_on_radicals": {"with pure d spin": {"all_electron_a_in_HSE06_MHz": -230, "VASP's_error_percent": {"HSE06": 3, "r²SCAN": -24, "PBEsol": 4}}, "with s-like spin": {"all_electron_a_in_HSE06_MHz": 1569, "VASP's_error_percent": {"HSE06": -4, "r²SCAN": 1, "PBEsol": -4}}, "VASP's_error_in_b_in_HSE06_percent": 13}}, "¹⁷O": {"I": "5/2", "γ/2π_MHz/T": -5.774, "Q_barn": -0.0256, "natural_abundance_percent": 0.038, "tests_on_radicals": {"with s-like spin": {"all_electron_a_in_HSE06_MHz": -275, "VASP's_error_percent": {"HSE06": 3, "r²SCAN": 15, "PBEsol": 6}}, "with pure p spin": {"all_electron_a_in_HSE06_MHz": -58.8, "VASP's_error_percent": {"HSE06": 5, "r²SCAN": 69, "PBEsol": 19}}, "VASP's_error_in_b_in_HSE06_percent": 2}}, "¹⁷⁷Hf": {"I": "7/2", "γ/2π_MHz/T": 1.728, "Q_barn": 3.37, "natural_abundance_percent": 18.6, "tests_on_radicals": {"with pure d spin": "none", "with s-like spin": {"all_electron_a_in_HSE06_MHz": 511, "VASP's_error_percent": {"HSE06": 10, "r²SCAN": 10, "PBEsol": 12}}, "VASP's_error_in_b_in_HSE06_percent": -7}}}, "about_the_shells": "No symmetry was imposed on the runs. The approximate point group has those of the crystal's operations that keep the nearby atoms within 0.07 Å (0.2 Å in a flexible network, if its bonds match), and the main spins and their couplings within 15%, in HSE06 or on a mesh if one was run. Spins and tensors are averaged over it, since the supercell and its k-point often have less symmetry than the defect. Where they split like nuclei by more than that, the group found is too low. A shell is the nuclei of one element that lie about as far from the defect's middle and whose principal values match within about 5% of the largest, by symmetry or by chance. Its values are their mean, and its place, neighbours and axis are those of one of them. Only the defect's own atoms, those with the most spin and the most strongly coupled are given, and none that lies nearly as close to the defect's image in the next cell. The values are for one frozen structure, whose spin can be gathered on fewer atoms than ESR finds. A real centre that hops or tunnels between like distortions shows their average, and one on another of the host's sites may differ.", "approximate_point_group": "C1", "shells": [{"nucleus": "³³S", "count": 1, "role": "the defect's own and the one with the most spin in HSE06", "place_Å": "0.53 1.08 0.03", "neighbours": "2 O at 2.35 to 2.62 Å, 1 Sc at 2.41 Å and 3 Hf at 2.44 to 2.85 Å", "spin_on_each_atom": {"HSE06": 0.542, "DD-PBE0": 0.537, "r²SCAN": 0.524, "PBEsol": 0.488}, "spin_in_its_sphere_in_HSE06": {"s": 0.015, "p": 0.356, "d": 0.005}, "isotropic_a_MHz": {"HSE06": 34.6, "DD-PBE0": 31.8, "r²SCAN": 55.6, "PBEsol": 32.0}, "axial_b_MHz": {"HSE06": 58.0, "DD-PBE0": 57.6, "r²SCAN": 55.7, "PBEsol": 52.0}, "principal_values_in_HSE06_MHz": [151, -23.8, -23.1], "axis_of_b_in_HSE06": "-0.22 0.71 -0.66", "quadrupole_coupling_eQVzz/h_MHz": {"HSE06": -33.4, "DD-PBE0": -33.1, "r²SCAN": -31.1, "PBEsol": -29.8}, "η_in_HSE06": 0.2}, {"nucleus": "⁴⁵Sc", "count": 1, "role": "the defect's own", "place_Å": "-0.53 -1.08 -0.03", "from_the_nearest_atom_with_the_most_spin_Å": 2.41, "neighbours": "6 O at 2.06 to 2.39 Å and 1 S at 2.41 Å", "spin_on_each_atom": {"HSE06": 0.017, "DD-PBE0": 0.017, "r²SCAN": 0.018, "PBEsol": 0.021}, "spin_in_its_sphere_in_HSE06": {"s": 0.001, "p": 0.003, "d": 0.012}, "isotropic_a_MHz": {"HSE06": 11.3, "DD-PBE0": 11.4, "r²SCAN": 13.9, "PBEsol": 10.9}, "core's_part_of_a_in_HSE06_MHz": -1.8, "axial_b_MHz": {"HSE06": 4.83, "DD-PBE0": 4.86, "r²SCAN": 4.97, "PBEsol": 4.97}, "principal_values_in_HSE06_MHz": [20.9, 6.78, 6.06], "axis_of_b_in_HSE06": "0.48 0.84 -0.23", "quadrupole_coupling_eQVzz/h_MHz": {"HSE06": 19.7, "DD-PBE0": 19.8, "r²SCAN": 20.2, "PBEsol": 19.7}, "η_in_HSE06": 0.28}, {"nucleus": "¹⁷O", "count": 1, "place_Å": "0.31 -0.30 1.91", "from_the_nearest_atom_with_the_most_spin_Å": 2.35, "neighbours": "2 Hf at 2.04 to 2.07 Å and 1 Sc at 2.25 Å", "spin_on_each_atom": {"HSE06": 0.278, "DD-PBE0": 0.276, "r²SCAN": 0.271, "PBEsol": 0.258}, "spin_in_its_sphere_in_HSE06": {"s": 0.009, "p": 0.24}, "isotropic_a_MHz": {"HSE06": -57.7, "DD-PBE0": -55.2, "r²SCAN": -67.4, "PBEsol": -38.4}, "core's_part_of_a_in_HSE06_MHz": 39.7, "axial_b_MHz": {"HSE06": -46.3, "DD-PBE0": -45.9, "r²SCAN": -44.7, "PBEsol": -40.6}, "principal_values_in_HSE06_MHz": [-150, -12.0, -11.0], "axis_of_b_in_HSE06": "-0.24 -0.55 0.80", "quadrupole_coupling_eQVzz/h_MHz": {"HSE06": -3.56, "DD-PBE0": -3.54, "r²SCAN": -3.45, "PBEsol": -3.22}, "η_in_HSE06": 0.45}, {"nucleus": "¹⁷O", "count": 1, "place_Å": "-0.99 2.91 -1.52", "from_the_nearest_atom_with_the_most_spin_Å": 2.84, "neighbours": "4 Hf at 2.15 to 2.26 Å", "spin_on_each_atom": {"HSE06": 0.046, "DD-PBE0": 0.046, "r²SCAN": 0.049, "PBEsol": 0.053}, "spin_in_its_sphere_in_HSE06": {"s": 0.002, "p": 0.034}, "isotropic_a_MHz": {"HSE06": -16.5, "DD-PBE0": -16.1, "r²SCAN": -18.6, "PBEsol": -13.2}, "core's_part_of_a_in_HSE06_MHz": 5.58, "axial_b_MHz": {"HSE06": -6.9, "DD-PBE0": -6.98, "r²SCAN": -7.56, "PBEsol": -7.66}, "principal_values_in_HSE06_MHz": [-30.3, -9.59, -9.54], "axis_of_b_in_HSE06": "-0.57 0.65 -0.51", "quadrupole_coupling_eQVzz/h_MHz": {"HSE06": -0.58, "DD-PBE0": -0.57, "r²SCAN": -0.57, "PBEsol": -0.57}, "η_in_HSE06": 0.34}, {"nucleus": "¹⁷⁷Hf", "count": 1, "place_Å": "2.77 1.88 -0.51", "from_the_nearest_atom_with_the_most_spin_Å": 2.44, "neighbours": "6 O at 2.07 to 2.19 Å and 1 S at 2.44 Å", "spin_on_each_atom": {"HSE06": -0.001, "DD-PBE0": -0.001, "r²SCAN": -0.003, "PBEsol": 0.002}, "spin_in_its_sphere_in_HSE06": {"p": -0.001, "d": -0.002}, "isotropic_a_MHz": {"HSE06": -14.7, "DD-PBE0": -14.3, "r²SCAN": -17.7, "PBEsol": -11.1}, "axial_b_MHz": {"HSE06": -0.68, "DD-PBE0": -0.66, "r²SCAN": -0.83, "PBEsol": -0.48}, "principal_values_in_HSE06_MHz": [-16.0, -14.1, -13.8], "axis_of_b_in_HSE06": "0.76 0.56 -0.34"}, {"nucleus": "¹⁷O", "count": 1, "place_Å": "1.80 2.37 -2.36", "from_the_nearest_atom_with_the_most_spin_Å": 2.99, "neighbours": "3 Hf at 2.08 to 2.15 Å", "spin_on_each_atom": {"HSE06": 0.028, "DD-PBE0": 0.029, "r²SCAN": 0.029, "PBEsol": 0.032}, "spin_in_its_sphere_in_HSE06": {"s": 0.001, "p": 0.02}, "isotropic_a_MHz": {"HSE06": -7.41, "DD-PBE0": -7.2, "r²SCAN": -8.79, "PBEsol": -5.57}, "core's_part_of_a_in_HSE06_MHz": 3.28, "axial_b_MHz": {"HSE06": -4.2, "DD-PBE0": -4.22, "r²SCAN": -4.46, "PBEsol": -4.49}, "principal_values_in_HSE06_MHz": [-15.8, -3.23, -3.19], "axis_of_b_in_HSE06": "-0.37 -0.36 0.86", "quadrupole_coupling_eQVzz/h_MHz": {"HSE06": 1.85, "DD-PBE0": 1.8, "r²SCAN": 1.63, "PBEsol": 1.53}, "η_in_HSE06": 0.54}, {"nucleus": "¹⁷⁷Hf", "count": 1, "place_Å": "0.01 1.39 -2.76", "from_the_nearest_atom_with_the_most_spin_Å": 2.85, "neighbours": "6 O at 2.04 to 2.21 Å and 1 S at 2.85 Å", "spin_on_each_atom": {"HSE06": 0.026, "DD-PBE0": 0.026, "r²SCAN": 0.024, "PBEsol": 0.027}, "spin_in_its_sphere_in_HSE06": {"p": 0.001, "d": 0.012}, "isotropic_a_MHz": {"HSE06": 7.58, "DD-PBE0": 7.51, "r²SCAN": 6.71, "PBEsol": 8.43}, "axial_b_MHz": {"HSE06": 2.88, "DD-PBE0": 2.89, "r²SCAN": 2.79, "PBEsol": 2.8}, "principal_values_in_HSE06_MHz": [13.3, 4.84, 4.57], "axis_of_b_in_HSE06": "0.31 -0.31 0.90"}, {"nucleus": "¹⁷O", "count": 1, "place_Å": "1.53 3.51 0.09", "from_the_nearest_atom_with_the_most_spin_Å": 2.62, "neighbours": "3 Hf at 2.07 to 2.13 Å", "spin_on_each_atom": {"HSE06": 0.022, "DD-PBE0": 0.023, "r²SCAN": 0.026, "PBEsol": 0.029}, "spin_in_its_sphere_in_HSE06": {"s": 0.001, "p": 0.018}, "isotropic_a_MHz": {"HSE06": -5.19, "DD-PBE0": -5.01, "r²SCAN": -6.12, "PBEsol": -3.94}, "core's_part_of_a_in_HSE06_MHz": 2.97, "axial_b_MHz": {"HSE06": -3.87, "DD-PBE0": -3.93, "r²SCAN": -4.45, "PBEsol": -4.61}, "principal_values_in_HSE06_MHz": [-12.9, -1.42, -1.23], "axis_of_b_in_HSE06": "0.56 0.78 0.27", "quadrupole_coupling_eQVzz/h_MHz": {"HSE06": -1.37, "DD-PBE0": -1.34, "r²SCAN": -1.22, "PBEsol": -1.12}, "η_in_HSE06": 0.89}], "agreement_between_methods": {"about": "Each is against HSE06. The overlap is 1 − Σ|s − s′|/Σ(|s| + |s′|) over all atoms, and is 1 where their spins are the same. The counts and the mean are over the shells above that have a principal value of 5 MHz or more in HSE06, and the mean is of the changes' sizes, in the principal value whose axis lies nearest to that of HSE06's largest. DD-PBE0 has nearly HSE06's share of exact exchange in this host, so their agreement is little test.", "DD-PBE0": {"overlap_of_the_atoms'_spins": 0.99, "shells_with_the_same_sign_of_a": "8 of 8", "same_strongest_shell": true, "mean_change_in_the_largest_principal_value_percent": 1}, "r²SCAN": {"overlap_of_the_atoms'_spins": 0.97, "shells_with_the_same_sign_of_a": "8 of 8", "same_strongest_shell": true, "mean_change_in_the_largest_principal_value_percent": 12}, "PBEsol": {"overlap_of_the_atoms'_spins": 0.93, "shells_with_the_same_sign_of_a": "8 of 8", "same_strongest_shell": true, "mean_change_in_the_largest_principal_value_percent": 10}}, "host_crystal": {"space_group": "P2_1/c", "primitive_cell_Å": ["5.1136 0.0000 -0.0068", "0.0000 5.1816 0.0000", "-0.8647 0.0000 5.2237"], "supercell_matrix": [[-1, 2, -1], [1, 2, 1], [2, -1, -1]], "nearest_image_Å": 12.4}, "run_times": ["a rough start in PBEsol or PBEsol+U, an HSE06 relaxation, and the couplings in HSE06 and then in the three other methods, in VASP (144 atoms): 11,169 s on 16 vCPUs (AMD EPYC)."]}